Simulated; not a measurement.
{"formula": "HoAgTe2", "space_group": "P-42_1m", "property": "Seebeck coefficient against doping and temperature", "of": {"carriers": "electrons"}, "method": {"name": "Boltzmann equation at a constant relaxation time, on HSE06's bands without spin–orbit coupling, as our own script fitted them to its levels and r²SCAN's", "program": "Our DFT code and BoltzTraP2 26.3.1", "known_error": "In our only tests with gaps over 1 eV in r²SCAN, on three oxides and TiCoSb, whose gaps reach 2.2 eV, it fell short of all 14 measured coefficients, typically by a third. Those tests were with spin–orbit coupling."}, "notes": ["BoltzTraP2 interpolated the bands from 181 k-points that symmetry leaves distinct, and misses further points near the edges by about 2 meV.", "Each mass is that of one parabolic band with as many electrons and the same conductivity or Seebeck coefficient.", "The values without an axis are for grains of all orientations side by side.", "While one sign of carrier conducts, the coefficient depends on how the relaxation time changes with energy, and not on its length. The second set of values has scattering in proportion to the density of states, which in doped crystals missed measurements by more, nearly always falling short, and sometimes had the wrong sign.", "Doping only moves the Fermi level in the static crystal's bands, which is crude at 10²¹ per cm³. Phonon drag and polarons are left out, and whether the crystal can be so doped or so heated isn't calculated.", "The remaining notes are on the crystal's structure and ground state.", "Ho is calculated as trivalent, with its 4f electrons held in the core, so their moment and levels are left out. Its PAW file is pslibrary's, regenerated with an added f projector that was set by agreement with VASP.", "r²SCAN+rVV10 puts Cu's and Ag's filled d levels too high, so such a compound's gap is typically 0.6 to 1.1 eV too narrow, and can close.", "The ground state's values with spin–orbit coupling are our DFT code's without it, plus the changes that VASP finds in r²SCAN, since our DFT code can't add it with our PAW files that hold 4f electrons in the core."], "caution": "Some of these results are doubtful; see the notes after them.", "values": {"net_doping_per_cm3": [1e+18, 1e+19, 1e+20, 1e+21], "seebeck_coefficient_microvolt_per_K": {"300 K": [-484, -293, -137, -48], "600 K": [-600, -403, -218, -90], "900 K": [-667, -469, -278, -126]}, "seebeck_coefficient_with_scattering_by_density_of_states_microvolt_per_K": {"300 K": [-390, -202, -89, 0], "600 K": [-523, -328, -160, -20], "900 K": [-587, -391, -204, -45]}, "seebeck_coefficient_by_axis_microvolt_per_K": {"a": {"300 K": [-481, -291, -137, -62], "600 K": [-602, -406, -222, -108], "900 K": [-678, -481, -291, -143]}, "c": {"300 K": [-485, -294, -136, -39], "600 K": [-598, -401, -215, -79], "900 K": [-660, -462, -270, -114]}}, "conductivity_over_relaxation_time_1e18_per_ohm_m_s": {"300 K": [0.058, 0.56, 4.7, 47], "600 K": [0.049, 0.48, 4.6, 46], "900 K": [0.046, 0.46, 4.6, 44]}, "conductivity_over_relaxation_time_by_axis_1e18_per_ohm_m_s": {"a": {"300 K": [0.03, 0.29, 2.4, 27], "600 K": [0.025, 0.25, 2.4, 27], "900 K": [0.025, 0.25, 2.5, 27]}, "c": {"300 K": [0.11, 1.1, 9.1, 87], "600 K": [0.095, 0.94, 9.1, 83], "900 K": [0.089, 0.89, 8.7, 79]}}, "undoped_seebeck_coefficient_microvolt_per_K": {"900 K": 55}, "undoped_seebeck_coefficient_with_scattering_by_density_of_states_microvolt_per_K": {"900 K": 499}, "undoped_seebeck_coefficient_by_axis_microvolt_per_K": {"a": {"900 K": 324}, "c": {"900 K": -221}}, "undoped_conductivity_over_relaxation_time_1e18_per_ohm_m_s": {"900 K": 0.00093}, "undoped_conductivity_over_relaxation_time_by_axis_1e18_per_ohm_m_s": {"a": {"900 K": 0.0007}, "c": {"900 K": 0.0014}}, "undoped_carriers_of_each_sign_per_cm3": {"900 K": 9000000000000000.0}, "fermi_level_above_the_conduction_band_bottom_eV": {"300 K": [-0.08, -0.01, 0.07, 0.31], "600 K": [-0.22, -0.1, 0.03, 0.29], "900 K": [-0.39, -0.21, -0.02, 0.26]}, "conductivity_mass_in_electron_masses": {"300 K": [0.49, 0.5, 0.6, 0.6], "600 K": [0.58, 0.58, 0.61, 0.61], "900 K": [0.61, 0.61, 0.61, 0.64]}, "seebeck_mass_in_electron_masses": {"300 K": [0.93, 0.96, 1.2, 1.6], "600 K": [1.1, 1.1, 1.2, 1.6], "900 K": [1.3, 1.3, 1.3, 1.6]}, "highest_power_factor_over_relaxation_time_1e10_W_per_m_K2_s": {"300 K": 11, "600 K": 38, "900 K": 70}, "doping_at_that_power_factor_per_cm3": {"300 K": 1e+21, "600 K": 1e+21, "900 K": 1e+21}, "seebeck_coefficient_at_that_power_factor_microvolt_per_K": {"300 K": -48, "600 K": -90, "900 K": -126}, "with_a_coefficient_of_at_least_100_microvolt_per_K": {"highest_power_factor_over_relaxation_time_1e10_W_per_m_K2_s": {"300 K": 8.8, "600 K": 33}, "doping_at_that_power_factor_per_cm3": {"300 K": 2e+20, "600 K": 7e+20}, "seebeck_coefficient_at_that_power_factor_microvolt_per_K": {"300 K": -114, "600 K": -100}}, "gap_of_these_bands_eV": 1.42}, "structure": {"cell": {"a": 7.072, "c": 4.604}, "sites": [["Ag", "2a", 0, 0, 0], ["Ho", "2c", 0, 0.5, 0.1961], ["Te", "4e", 0.2028, 0.7028, 0.7096]], "relaxed_in": "r²SCAN+rVV10", "starting_structure": "a calculated one from the Materials Project"}, "ground_state": {"method": "r²SCAN+rVV10", "program": "our DFT code", "energy_above_hull_meV_per_atom": 0, "magnetic_order_without_4f_moments": "none"}, "notes_on_the_results": {"notes": ["The bands are r²SCAN's, corrected by a fit to HSE06's own levels at 55 k-points. Near the edges the fit misses a point that is left out of it by about 8 meV, on average.", "The bands have a gap of 1.42 eV, against a gap of 1.07 eV in r²SCAN. The 4f electrons of Ho are held in the core. That leaves out their moments, which would scatter the carriers, and their levels, which may lie in the gap and trap them.", "Within 0.3 eV of their bottom, the conduction bands have minima at a point near k = (0, 0, 0.05) (2 valleys) and at R (2 valleys, shared by 2 bands, 0.28 eV higher). Here k is in the reciprocal axes of the conventional cell. Valleys with a barrier of under 15 meV between them count as one.", "These bands leave out spin–orbit coupling, which our DFT code can't give with the PAW files that we made to hold 4f in the core. It would change the coefficient wherever it splits or moves a band's edge. In VASP's r²SCAN, the bands have a gap of 1.01 eV with it, and a gap of 1.08 eV without.", "The undoped values hang on the gap, and the coefficient above all on the assumption that electrons and holes have the same relaxation time. At 900 K they hold only for a perfect crystal, since a real one's defects can outnumber so few carriers. At 300 and 600 K the gap is too wide for the sums to give them.", "The highest power factor is sought among the dopings of 10¹⁷ to 10²¹ per cm³ that give the coefficient the carriers' own sign, and leave the Fermi level within 0.5 eV of the gap. At 300, 600 and 900 K it is still rising at one of those limits. At 300 and 600 K its coefficient is under 100 μV/K in size, so the carriers' own conduction of heat would leave a poor thermoelectric.", "The remaining notes are on the crystal's structure and ground state.", "Learned potentials relaxed some other structures of this formula and put them higher, and DFT didn't calculate them, so one may still be lower."]}, "run_times": {"this_property": ["Our DFT code, r²SCAN single point, 2 runs (8 atoms): 6 s (48 k-points) and 10 s (160 k-points) on 4 vCPUs (Intel Xeon).", "Our DFT code, r²SCAN single point with band energies, 11 runs (8 atoms, 48 k-points): from 10 s (bands at 6 k-points) to 48 s (bands at 87 k-points) on 4 vCPUs (Intel Xeon), summing to 3.7 min.", "Gaussian-process model of a hybrid's correction to the bands, 4 runs: 1 s each on 4 vCPUs (AMD EPYC), summing to 4 s.", "Our DFT code, HSE06 single point with band energies, 3 runs (8 atoms, 45 k-points, light settings): from 85 s (bands at 14 k-points) to 2.7 min (bands at 18 k-points) on 16 vCPUs (AMD EPYC), summing to 5.8 min.", "BoltzTraP2, band interpolation and Boltzmann transport (8 atoms, 9 bands, 181 irreducible k-points): 7 s on 4 vCPUs (AMD EPYC).", "BoltzTraP2, band interpolation and search for valleys (8 atoms, 9 bands, 181 irreducible k-points): 7 s on 4 vCPUs (AMD EPYC).", "Together these used 1.8 vCPU-hours."]}}